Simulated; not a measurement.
{"material": "amorphous B₂Ca₂O₅ on GaN", "family": "amorphous insulators on GaN and silicon carbide", "design": {"channel": "GaN", "host": "Ca", "guest": "B", "share": 0.5, "nitrogen": 0}, "what": "one periodic stack of amorphous B₂Ca₂O₅ and GaN(0001), with two interfaces", "formula": "Ca28Ga120B28H18N120O79", "method": "Quenched from the melt with the learned potential PET-MAD, and partly relaxed in r²SCAN with the channel's inner planes held. The barriers use this stack's line-up, HSE06 edges for the channel, and dielectric-dependent PBE0 edges for the vibrating glass. The channel is two mirrored halves, whose backs are capped with hydrogen and face each other across a gap.", "check_against_measurements": {"summary": "Barriers for holes were compared with 18 photoemission values from three groups, mostly of simple oxides on GaN. A change of insulator within one group's values was 0.63 eV off, against 1.03 eV for predicting no change, but among the metal oxides alone it was hardly better than predicting no change. Barriers for electrons failed the same check (1.6 eV off, no better than no change), and oxynitrides, the interface's own dipole and the other properties are unchecked.", "properties": {"barrier for holes": {"bar": "missed, with an error in a change of 0.63 eV, where 0.5 was allowed and predicting no change gives 1.03", "least_change_taken_as_resolved": "0.65 eV"}}, "failed": {"barrier for electrons": "an error in a change of 1.63 eV, against a bar of 0.50 and 1.60 for predicting no change"}}, "known_limit": "Against 12 measured cases on GaN and SiC, ten of this method's conduction edges were within about 0.8 eV, as often high as low. MgO's was about 3 eV too low, and that of an oxide of Al and Ti 1.5 eV too high. So a change in the barrier for electrons between insulators was no better than predicting none.", "caveats": ["By our own rule, a cell is partly crystallised if its cations' strongest Bragg peak is over half a perfect crystal's. Glassy ones have 0.15 to 0.4 of it, and some lie between.", "The hybrid's gaps of these glasses can miss those of real films by about 2 eV either way. Silica's is 9.9 eV against a measured 8.9 (Afanas'ev and Stesmans, 2000), and MgO's barriers on GaN are 2.3 eV for holes and 0.1 for electrons, against a measured 1.2 and 2.8 (Supardan and colleagues, 2019)."], "quench_ps": 14.4, "partly_crystallised": false, "strongest_bragg_peak_of_the_cations": 0.136, "barriers_ev": {"electrons": 1.665, "holes": 2.429}, "r2scan_gap_at_one_k_point_ev": 1.938, "largest_force_left_ev_angstrom": 0.12, "structure_from_learned_potential": {"lattice_angstrom": [[9.567, 5.524, 0.0], [-9.567, 5.524, 0.0], [0.0, 0.0, 48.396]], "sites_fractional": [["Ga", 0.0013, 0.5045, 0.5788], ["Ga", 0.1643, 0.827, 0.5805], ["Ga", 0.0044, 0.999, 0.5822], ["Ga", 0.1653, 0.335, 0.5794], ["Ga", 0.3392, 0.6693, 0.5801], ["Ga", 0.3418, 0.1704, 0.5789], ["Ga", 0.499, 0.5006, 0.5804], ["Ga", 0.6639, 0.8313, 0.5778], ["Ga", 0.5003, 0.9991, 0.5818], ["Ga", 0.6667, 0.3314, 0.5764], ["Ga", 0.8268, 0.6617, 0.5825], ["Ga", 0.8364, 0.1691, 0.5787], ["N", 0.1714, 0.6669, 0.5664], ["N", 0.3307, 0.997, 0.5677], ["N", 0.1697, 0.1673, 0.5679], ["N", 0.33, 0.4995, 0.5665], ["N", 0.4996, 0.8357, 0.5655], ["N", 0.5016, 0.3363, 0.565], ["N", 0.6653, 0.6658, 0.566], ["N", 0.8377, 0.0, 0.5677], ["N", 0.6676, 0.1622, 0.566], ["N", 0.834, 0.5004, 0.566], ["N", 0.9982, 0.8302, 0.5684], ["N", 0.0004, 0.3366, 0.5662], ["Ga", 0.168, 0.667, 0.5262], ["Ga", 0.3331, 0.999, 0.5268], ["Ga", 0.1669, 0.1664, 0.5268], ["Ga", 0.3332, 0.5004, 0.5264], ["Ga", 0.4995, 0.8338, 0.5259], ["Ga", 0.4998, 0.3343, 0.5254], ["Ga", 0.6667, 0.6659, 0.5263], ["Ga", 0.8344, 0.9997, 0.5266], ["Ga", 0.6663, 0.165, 0.5259], ["Ga", 0.8337, 0.501, 0.526], ["Ga", 0.9993, 0.8325, 0.5273], ["Ga", 0.0002, 0.3342, 0.5259], ["N", 0.0, 0.5, 0.5129], ["N", 0.1667, 0.8333, 0.5129], ["N", 0.0, 0.0, 0.5129], ["N", 0.1667, 0.3333, 0.5129], ["N", 0.3333, 0.6667, 0.5129], ["N", 0.3333, 0.1667, 0.5129], ["N", 0.5, 0.5, 0.5129], ["N", 0.6667, 0.8333, 0.5129], ["N", 0.5, 0.0, 0.5129], ["N", 0.6667, 0.3333, 0.5129], ["N", 0.8333, 0.6667, 0.5129], ["N", 0.8333, 0.1667, 0.5129], ["Ga", 0.0, 0.5, 0.4724], ["Ga", 0.1667, 0.8333, 0.4724], ["Ga", 0.0, 0.0, 0.4724], ["Ga", 0.1667, 0.3333, 0.4724], ["Ga", 0.3333, 0.6667, 0.4724], ["Ga", 0.3333, 0.1667, 0.4724], ["Ga", 0.5, 0.5, 0.4724], ["Ga", 0.6667, 0.8333, 0.4724], ["Ga", 0.5, 0.0, 0.4724], ["Ga", 0.6667, 0.3333, 0.4724], ["Ga", 0.8333, 0.6667, 0.4724], ["Ga", 0.8333, 0.1667, 0.4724], ["N", 0.1667, 0.6667, 0.4592], ["N", 0.3333, 1.0, 0.4592], ["N", 0.1667, 0.1667, 0.4592], ["N", 0.3333, 0.5, 0.4592], ["N", 0.5, 0.8333, 0.4592], ["N", 0.5, 0.3333, 0.4592], ["N", 0.6667, 0.6667, 0.4592], ["N", 0.8333, 1.0, 0.4592], ["N", 0.6667, 0.1667, 0.4592], ["N", 0.8333, 0.5, 0.4592], ["N", 0.0, 0.8333, 0.4592], ["N", 1.0, 0.3333, 0.4592], ["Ga", 0.1667, 0.6667, 0.4188], ["Ga", 0.3333, 1.0, 0.4188], ["Ga", 0.1667, 0.1667, 0.4188], ["Ga", 0.3333, 0.5, 0.4188], ["Ga", 0.5, 0.8333, 0.4188], ["Ga", 0.5, 0.3333, 0.4188], ["Ga", 0.6667, 0.6667, 0.4188], ["Ga", 0.8333, 1.0, 0.4188], ["Ga", 0.6667, 0.1667, 0.4188], ["Ga", 0.8333, 0.5, 0.4188], ["Ga", 0.0, 0.8333, 0.4188], ["Ga", 1.0, 0.3333, 0.4188], ["N", 0.0, 0.5, 0.4055], ["N", 0.1667, 0.8333, 0.4055], ["N", 0.0, 0.0, 0.4055], ["N", 0.1667, 0.3333, 0.4055], ["N", 0.3333, 0.6667, 0.4055], ["N", 0.3333, 0.1667, 0.4055], ["N", 0.5, 0.5, 0.4055], ["N", 0.6667, 0.8333, 0.4055], ["N", 0.5, 0.0, 0.4055], ["N", 0.6667, 0.3333, 0.4055], ["N", 0.8333, 0.6667, 0.4055], ["N", 0.8333, 0.1667, 0.4055], ["Ga", 0.0, 0.5, 0.3651], ["Ga", 0.1667, 0.8333, 0.3651], ["Ga", 0.0, 0.0, 0.3651], ["Ga", 0.1667, 0.3333, 0.3651], ["Ga", 0.3333, 0.6667, 0.3651], ["Ga", 0.3333, 0.1667, 0.3651], ["Ga", 0.5, 0.5, 0.3651], ["Ga", 0.6667, 0.8333, 0.3651], ["Ga", 0.5, 0.0, 0.3651], ["Ga", 0.6667, 0.3333, 0.3651], ["Ga", 0.8333, 0.6667, 0.3651], ["Ga", 0.8333, 0.1667, 0.3651], ["N", 0.1667, 0.6667, 0.3519], ["N", 0.3333, 1.0, 0.3519], ["N", 0.1667, 0.1667, 0.3519], ["N", 0.3333, 0.5, 0.3519], ["N", 0.5, 0.8333, 0.3519], ["N", 0.5, 0.3333, 0.3519], ["N", 0.6667, 0.6667, 0.3519], ["N", 0.8333, 1.0, 0.3519], ["N", 0.6667, 0.1667, 0.3519], ["N", 0.8333, 0.5, 0.3519], ["N", 0.0, 0.8333, 0.3519], ["N", 1.0, 0.3333, 0.3519], ["H", 0.3333, 1.0, 0.3308], ["H", 0.1667, 0.1667, 0.3308], ["H", 0.3333, 0.5, 0.3308], ["H", 0.5, 0.8333, 0.3308], ["H", 0.6667, 0.6667, 0.3308], ["H", 0.6667, 0.1667, 0.3308], ["H", 0.8333, 0.5, 0.3308], ["H", 0.0, 0.8333, 0.3308], ["H", 1.0, 0.3333, 0.3308], ["Ga", 0.0002, 0.5052, 0.0032], ["Ga", 0.1647, 0.8347, 0.0021], ["Ga", 0.9955, 0.0033, 0.0004], ["Ga", 0.1669, 0.3372, 0.9981], ["Ga", 0.3363, 0.6702, 0.001], ["Ga", 0.3272, 0.1663, 0.9976], ["Ga", 0.5009, 0.5014, 0.9982], ["Ga", 0.671, 0.8382, 0.9994], ["Ga", 0.4947, 0.9937, 0.0005], ["Ga", 0.6671, 0.327, 0.9978], ["Ga", 0.8314, 0.6652, 0.0012], ["Ga", 0.8286, 0.1614, 0.0025], ["N", 0.1698, 0.67, 0.0145], ["N", 0.3312, 0.0015, 0.0127], ["N", 0.1641, 0.1698, 0.0126], ["N", 0.3334, 0.5014, 0.0127], ["N", 0.503, 0.8333, 0.0139], ["N", 0.4991, 0.3315, 0.0114], ["N", 0.6668, 0.6684, 0.0125], ["N", 0.8323, 0.9997, 0.0156], ["N", 0.6608, 0.1604, 0.0136], ["N", 0.8286, 0.4972, 0.0139], ["N", 0.9977, 0.836, 0.0136], ["N", 0.9977, 0.3348, 0.0126], ["Ga", 0.1679, 0.6674, 0.0545], ["Ga", 0.3336, 0.0012, 0.0534], ["Ga", 0.1668, 0.1673, 0.053], ["Ga", 0.3336, 0.4998, 0.0531], ["Ga", 0.5012, 0.8337, 0.0538], ["Ga", 0.5, 0.333, 0.0522], ["Ga", 0.6662, 0.6669, 0.0532], ["Ga", 0.8331, 0.9993, 0.0546], ["Ga", 0.6656, 0.1662, 0.0537], ["Ga", 0.8315, 0.4989, 0.0539], ["Ga", 0.9994, 0.8341, 0.0539], ["Ga", 0.0005, 0.3331, 0.0536], ["N", 0.0, 0.5, 0.0669], ["N", 0.1667, 0.8333, 0.0669], ["N", 0.0, 0.0, 0.0669], ["N", 0.1667, 0.3333, 0.0669], ["N", 0.3333, 0.6667, 0.0669], ["N", 0.3333, 0.1667, 0.0669], ["N", 0.5, 0.5, 0.0669], ["N", 0.6667, 0.8333, 0.0669], ["N", 0.5, 0.0, 0.0669], ["N", 0.6667, 0.3333, 0.0669], ["N", 0.8333, 0.6667, 0.0669], ["N", 0.8333, 0.1667, 0.0669], ["Ga", 0.0, 0.5, 0.1073], ["Ga", 0.1667, 0.8333, 0.1073], ["Ga", 0.0, 0.0, 0.1073], ["Ga", 0.1667, 0.3333, 0.1073], ["Ga", 0.3333, 0.6667, 0.1073], ["Ga", 0.3333, 0.1667, 0.1073], ["Ga", 0.5, 0.5, 0.1073], ["Ga", 0.6667, 0.8333, 0.1073], ["Ga", 0.5, 0.0, 0.1073], ["Ga", 0.6667, 0.3333, 0.1073], ["Ga", 0.8333, 0.6667, 0.1073], ["Ga", 0.8333, 0.1667, 0.1073], ["N", 0.1667, 0.6667, 0.1206], ["N", 0.3333, 1.0, 0.1206], ["N", 0.1667, 0.1667, 0.1206], ["N", 0.3333, 0.5, 0.1206], ["N", 0.5, 0.8333, 0.1206], ["N", 0.5, 0.3333, 0.1206], ["N", 0.6667, 0.6667, 0.1206], ["N", 0.8333, 1.0, 0.1206], ["N", 0.6667, 0.1667, 0.1206], ["N", 0.8333, 0.5, 0.1206], ["N", 0.0, 0.8333, 0.1206], ["N", 1.0, 0.3333, 0.1206], ["Ga", 0.1667, 0.6667, 0.161], ["Ga", 0.3333, 1.0, 0.161], ["Ga", 0.1667, 0.1667, 0.161], ["Ga", 0.3333, 0.5, 0.161], ["Ga", 0.5, 0.8333, 0.161], ["Ga", 0.5, 0.3333, 0.161], ["Ga", 0.6667, 0.6667, 0.161], ["Ga", 0.8333, 1.0, 0.161], ["Ga", 0.6667, 0.1667, 0.161], ["Ga", 0.8333, 0.5, 0.161], ["Ga", 0.0, 0.8333, 0.161], ["Ga", 1.0, 0.3333, 0.161], ["N", 0.0, 0.5, 0.1742], ["N", 0.1667, 0.8333, 0.1742], ["N", 0.0, 0.0, 0.1742], ["N", 0.1667, 0.3333, 0.1742], ["N", 0.3333, 0.6667, 0.1742], ["N", 0.3333, 0.1667, 0.1742], ["N", 0.5, 0.5, 0.1742], ["N", 0.6667, 0.8333, 0.1742], ["N", 0.5, 0.0, 0.1742], ["N", 0.6667, 0.3333, 0.1742], ["N", 0.8333, 0.6667, 0.1742], ["N", 0.8333, 0.1667, 0.1742], ["Ga", 0.0, 0.5, 0.2147], ["Ga", 0.1667, 0.8333, 0.2147], ["Ga", 0.0, 0.0, 0.2147], ["Ga", 0.1667, 0.3333, 0.2147], ["Ga", 0.3333, 0.6667, 0.2147], ["Ga", 0.3333, 0.1667, 0.2147], ["Ga", 0.5, 0.5, 0.2147], ["Ga", 0.6667, 0.8333, 0.2147], ["Ga", 0.5, 0.0, 0.2147], ["Ga", 0.6667, 0.3333, 0.2147], ["Ga", 0.8333, 0.6667, 0.2147], ["Ga", 0.8333, 0.1667, 0.2147], ["N", 0.1667, 0.6667, 0.2279], ["N", 0.3333, 1.0, 0.2279], ["N", 0.1667, 0.1667, 0.2279], ["N", 0.3333, 0.5, 0.2279], ["N", 0.5, 0.8333, 0.2279], ["N", 0.5, 0.3333, 0.2279], ["N", 0.6667, 0.6667, 0.2279], ["N", 0.8333, 1.0, 0.2279], ["N", 0.6667, 0.1667, 0.2279], ["N", 0.8333, 0.5, 0.2279], ["N", 0.0, 0.8333, 0.2279], ["N", 1.0, 0.3333, 0.2279], ["H", 0.3333, 1.0, 0.249], ["H", 0.1667, 0.1667, 0.249], ["H", 0.3333, 0.5, 0.249], ["H", 0.5, 0.8333, 0.249], ["H", 0.6667, 0.6667, 0.249], ["H", 0.6667, 0.1667, 0.249], ["H", 0.8333, 0.5, 0.249], ["H", 0.0, 0.8333, 0.249], ["H", 1.0, 0.3333, 0.249], ["Ca", 0.206, 0.054, 0.7115], ["Ca", 0.323, 0.9908, 0.6445], ["B", 0.8295, 0.0134, 0.9534], ["O", 0.9972, 0.7762, 0.7815], ["O", 0.4068, 0.2174, 0.7355], ["O", 0.1312, 0.5321, 0.6989], ["O", 0.9536, 0.46, 0.7867], ["O", 0.125, 0.7975, 0.9636], ["O", 0.0457, 0.3076, 0.9032], ["O", 0.5323, 0.3188, 0.8875], ["O", 0.7654, 0.7527, 0.891], ["O", 0.6055, 0.2598, 0.7085], ["O", 0.2254, 0.4696, 0.8282], ["B", 0.5125, 0.2984, 0.7177], ["B", 0.837, 0.3567, 0.78], ["B", 0.1248, 0.986, 0.8844], ["Ca", 0.9245, 0.2396, 0.6951], ["O", 0.487, 0.1164, 0.8177], ["O", 0.8693, 0.1804, 0.6175], ["O", 0.2769, 0.6995, 0.8407], ["Ca", 0.6502, 0.1067, 0.9342], ["O", 0.9965, 0.8256, 0.706], ["Ca", 0.6813, 0.1145, 0.8334], ["Ca", 0.6534, 0.5417, 0.8158], ["Ca", 0.3504, 0.5222, 0.9366], ["O", 0.0087, 0.5501, 0.9647], ["O", 0.3891, 0.8223, 0.9203], ["O", 0.0793, 0.2403, 0.814], ["B", 0.1257, 0.8937, 0.7794], ["O", 0.9268, 0.4159, 0.6716], ["O", 0.8306, 0.0205, 0.9235], ["O", 0.3009, 0.1517, 0.9601], ["O", 0.5931, 0.885, 0.8545], ["O", 0.469, 0.49, 0.6168], ["B", 0.5828, 0.7653, 0.8453], ["B", 0.0502, 0.5275, 0.6774], ["Ca", 0.175, 0.4977, 0.7447], ["Ca", 0.923, 0.8688, 0.7491], ["O", 0.4691, 0.1269, 0.9166], ["O", 0.4622, 0.6437, 0.8368], ["O", 0.6806, 0.344, 0.8264], ["B", 0.9656, 0.1464, 0.7969], ["O", 0.4831, 0.3132, 0.7995], ["O", 0.7082, 0.8779, 0.9622], ["O", 0.5265, 0.7977, 0.6568], ["O", 0.6326, 0.8225, 0.6155], ["B", 0.9165, 0.2722, 0.8918], ["O", 0.3389, 0.4614, 0.7233], ["O", 0.1175, 0.6484, 0.6589], ["O", 0.5305, 0.429, 0.7107], ["O", 0.6743, 0.296, 0.9611], ["B", 0.068, 0.0691, 0.6456], ["Ca", 0.6717, 0.0306, 0.6455], ["O", 0.6859, 0.1181, 0.6887], ["O", 0.8054, 0.6431, 0.6766], ["O", 0.6279, 0.6161, 0.7748], ["O", 0.035, 0.007, 0.6204], ["Ca", 0.6318, 0.6339, 0.6457], ["O", 0.8271, 0.1376, 0.9644], ["O", 0.648, 0.3027, 0.6138], ["O", 0.9972, 0.1063, 0.7716], ["O", 0.9676, 0.2631, 0.7417], ["Ca", 0.3238, 0.6363, 0.6712], ["O", 0.5417, 0.3326, 0.6528], ["O", 0.3709, 0.6901, 0.6188], ["O", 0.7014, 0.7495, 0.844], ["O", 0.721, 0.2512, 0.7737], ["O", 0.8341, 0.0946, 0.8048], ["Ca", 0.1312, 0.28, 0.8619], ["Ca", 0.2679, 0.9641, 0.9333], ["Ca", 0.3899, 0.881, 0.8736], ["Ca", 0.1278, 0.1724, 0.9333], ["O", 0.1596, 0.79, 0.6193], ["O", 0.0106, 0.536, 0.6169], ["B", 0.323, 0.6121, 0.8347], ["Ca", 0.122, 0.6833, 0.8028], ["Ca", 0.4048, 0.071, 0.7717], ["O", 0.7962, 0.635, 0.6188], ["O", 0.8303, 0.3088, 0.9057], ["O", 0.4224, 0.5024, 0.6769], ["O", 0.507, 0.5087, 0.9608], ["B", 0.0025, 0.6704, 0.9623], ["O", 0.3476, 0.3479, 0.9072], ["O", 0.4375, 0.0475, 0.6856], ["O", 0.9972, 0.1482, 0.6534], ["O", 0.4971, 0.9939, 0.6192], ["O", 0.127, 0.3077, 0.618], ["O", 0.0785, 0.96, 0.9115], ["O", 0.347, 0.2989, 0.8586], ["B", 0.4087, 0.7801, 0.7677], ["O", 0.1619, 0.3581, 0.9604], ["O", 0.2329, 0.964, 0.8763], ["B", 0.5039, 0.7743, 0.6288], ["Ca", 0.2745, 0.0903, 0.835], ["O", 0.8801, 0.2086, 0.8662], ["B", 0.5289, 0.2781, 0.6276], ["B", 0.5518, 0.259, 0.8143], ["O", 0.2364, 0.4046, 0.7806], ["B", 0.4031, 0.8207, 0.9482], ["O", 0.8758, 0.6667, 0.9628], ["B", 0.9041, 0.7348, 0.6905], ["B", 0.7519, 0.6951, 0.866], ["O", 0.781, 0.597, 0.8577], ["B", 0.0948, 0.6579, 0.6302], ["O", 0.2656, 0.7085, 0.7685], ["B", 0.608, 0.7219, 0.7654], ["O", 0.1713, 0.972, 0.7557], ["Ca", 0.7916, 0.4657, 0.6453], ["O", 0.3914, 0.1913, 0.6169], ["O", 0.7111, 0.8434, 0.7547], ["O", 0.1706, 0.0803, 0.6625], ["B", 0.4024, 0.3237, 0.8839], ["O", 0.5701, 0.129, 0.8735], ["Ca", 0.8513, 0.8146, 0.9331], ["Ca", 0.7542, 0.393, 0.8693], ["O", 0.9617, 0.0127, 0.9629], ["Ca", 0.33, 0.3266, 0.645], ["Ca", 0.8313, 0.9771, 0.8778], ["Ca", 0.7205, 0.0481, 0.7609], ["B", 0.5719, 0.1361, 0.6938], ["B", 0.4262, 0.464, 0.7037], ["O", 0.4903, 0.9225, 0.768], ["O", 0.0266, 0.0992, 0.7231], ["Ca", 0.5069, 0.326, 0.9409], ["B", 0.5175, 0.182, 0.8916], ["O", 0.4693, 0.6942, 0.7671], ["O", 0.3556, 0.6972, 0.9626], ["B", 0.9969, 0.2163, 0.6282], ["O", 0.2155, 0.9304, 0.8018], ["Ca", 0.4289, 0.4135, 0.7618], ["Ca", 0.9629, 0.3539, 0.9446], ["B", 0.186, 0.3761, 0.8056], ["O", 0.0703, 0.0451, 0.8664], ["O", 0.4582, 0.9495, 0.9622], ["B", 0.0062, 0.1643, 0.7447]]}, "structure_after_r2scan": {"lattice_angstrom": [[9.567, 5.524, 0.0], [-9.567, 5.524, 0.0], [0.0, 0.0, 48.396]], "sites_fractional": [["Ga", 0.0035, 0.5057, 0.5791], ["Ga", 0.1657, 0.8271, 0.5806], ["Ga", 0.0056, 0.9986, 0.5818], ["Ga", 0.1653, 0.3344, 0.5791], ["Ga", 0.3397, 0.6695, 0.5792], ["Ga", 0.3426, 0.171, 0.5794], ["Ga", 0.4979, 0.5, 0.5799], ["Ga", 0.6638, 0.8311, 0.5785], ["Ga", 0.502, 0.9986, 0.5812], ["Ga", 0.6672, 0.3312, 0.5767], ["Ga", 0.8276, 0.6623, 0.5825], ["Ga", 0.8364, 0.1681, 0.5795], ["N", 0.1718, 0.6675, 0.566], ["N", 0.3319, 0.9978, 0.5678], ["N", 0.1708, 0.1674, 0.5678], ["N", 0.3298, 0.4988, 0.5661], ["N", 0.5016, 0.836, 0.5651], ["N", 0.5025, 0.3358, 0.5651], ["N", 0.6657, 0.666, 0.5662], ["N", 0.8382, 0.9997, 0.568], ["N", 0.6693, 0.1633, 0.5662], ["N", 0.835, 0.5005, 0.5664], ["N", 0.9995, 0.8301, 0.5683], ["N", 0.9998, 0.3362, 0.5665], ["Ga", 0.1679, 0.6671, 0.526], ["Ga", 0.3331, 0.9992, 0.5269], ["Ga", 0.1673, 0.1665, 0.5267], ["Ga", 0.3331, 0.5002, 0.5261], ["Ga", 0.5001, 0.834, 0.5257], ["Ga", 0.4999, 0.3342, 0.5255], ["Ga", 0.6668, 0.6662, 0.5264], ["Ga", 0.8342, 0.9997, 0.5268], ["Ga", 0.6667, 0.1652, 0.526], ["Ga", 0.8339, 0.5011, 0.5263], ["Ga", 0.9994, 0.8324, 0.5273], ["Ga", 0.9999, 0.3342, 0.5261], ["N", 0.0, 0.5, 0.5129], ["N", 0.1667, 0.8333, 0.5129], ["N", 0.0, 0.0, 0.5129], ["N", 0.1667, 0.3333, 0.5129], ["N", 0.3333, 0.6667, 0.5129], ["N", 0.3333, 0.1667, 0.5129], ["N", 0.5, 0.5, 0.5129], ["N", 0.6667, 0.8333, 0.5129], ["N", 0.5, 0.0, 0.5129], ["N", 0.6667, 0.3333, 0.5129], ["N", 0.8333, 0.6667, 0.5129], ["N", 0.8333, 0.1667, 0.5129], ["Ga", 0.0, 0.5, 0.4724], ["Ga", 0.1667, 0.8333, 0.4724], ["Ga", 0.0, 0.0, 0.4724], ["Ga", 0.1667, 0.3333, 0.4724], ["Ga", 0.3333, 0.6667, 0.4724], ["Ga", 0.3333, 0.1667, 0.4724], ["Ga", 0.5, 0.5, 0.4724], ["Ga", 0.6667, 0.8333, 0.4724], ["Ga", 0.5, 0.0, 0.4724], ["Ga", 0.6667, 0.3333, 0.4724], ["Ga", 0.8333, 0.6667, 0.4724], ["Ga", 0.8333, 0.1667, 0.4724], ["N", 0.1667, 0.6667, 0.4592], ["N", 0.3333, 1.0, 0.4592], ["N", 0.1667, 0.1667, 0.4592], ["N", 0.3333, 0.5, 0.4592], ["N", 0.5, 0.8333, 0.4592], ["N", 0.5, 0.3333, 0.4592], ["N", 0.6667, 0.6667, 0.4592], ["N", 0.8333, 1.0, 0.4592], ["N", 0.6667, 0.1667, 0.4592], ["N", 0.8333, 0.5, 0.4592], ["N", 0.0, 0.8333, 0.4592], ["N", 1.0, 0.3333, 0.4592], ["Ga", 0.1667, 0.6667, 0.4188], ["Ga", 0.3333, 1.0, 0.4188], ["Ga", 0.1667, 0.1667, 0.4188], ["Ga", 0.3333, 0.5, 0.4188], ["Ga", 0.5, 0.8333, 0.4188], ["Ga", 0.5, 0.3333, 0.4188], ["Ga", 0.6667, 0.6667, 0.4188], ["Ga", 0.8333, 1.0, 0.4188], ["Ga", 0.6667, 0.1667, 0.4188], ["Ga", 0.8333, 0.5, 0.4188], ["Ga", 0.0, 0.8333, 0.4188], ["Ga", 1.0, 0.3333, 0.4188], ["N", 0.0, 0.5, 0.4055], ["N", 0.1667, 0.8333, 0.4055], ["N", 0.0, 0.0, 0.4055], ["N", 0.1667, 0.3333, 0.4055], ["N", 0.3333, 0.6667, 0.4055], ["N", 0.3333, 0.1667, 0.4055], ["N", 0.5, 0.5, 0.4055], ["N", 0.6667, 0.8333, 0.4055], ["N", 0.5, 0.0, 0.4055], ["N", 0.6667, 0.3333, 0.4055], ["N", 0.8333, 0.6667, 0.4055], ["N", 0.8333, 0.1667, 0.4055], ["Ga", 0.0, 0.5, 0.3651], ["Ga", 0.1667, 0.8333, 0.3651], ["Ga", 0.0, 0.0, 0.3651], ["Ga", 0.1667, 0.3333, 0.3651], ["Ga", 0.3333, 0.6667, 0.3651], ["Ga", 0.3333, 0.1667, 0.3651], ["Ga", 0.5, 0.5, 0.3651], ["Ga", 0.6667, 0.8333, 0.3651], ["Ga", 0.5, 0.0, 0.3651], ["Ga", 0.6667, 0.3333, 0.3651], ["Ga", 0.8333, 0.6667, 0.3651], ["Ga", 0.8333, 0.1667, 0.3651], ["N", 0.1667, 0.6667, 0.3519], ["N", 0.3333, 1.0, 0.3519], ["N", 0.1667, 0.1667, 0.3519], ["N", 0.3333, 0.5, 0.3519], ["N", 0.5, 0.8333, 0.3519], ["N", 0.5, 0.3333, 0.3519], ["N", 0.6667, 0.6667, 0.3519], ["N", 0.8333, 1.0, 0.3519], ["N", 0.6667, 0.1667, 0.3519], ["N", 0.8333, 0.5, 0.3519], ["N", 0.0, 0.8333, 0.3519], ["N", 1.0, 0.3333, 0.3519], ["H", 0.3333, 1.0, 0.3308], ["H", 0.1667, 0.1667, 0.3308], ["H", 0.3333, 0.5, 0.3308], ["H", 0.5, 0.8333, 0.3308], ["H", 0.6667, 0.6667, 0.3308], ["H", 0.6667, 0.1667, 0.3308], ["H", 0.8333, 0.5, 0.3308], ["H", 0.0, 0.8333, 0.3308], ["H", 1.0, 0.3333, 0.3308], ["Ga", 0.9999, 0.5044, 0.0028], ["Ga", 0.1645, 0.834, 0.0019], ["Ga", 0.9951, 0.0025, 0.0004], ["Ga", 0.1656, 0.3366, 0.9976], ["Ga", 0.336, 0.6693, 0.0015], ["Ga", 0.3271, 0.1656, 0.9971], ["Ga", 0.5006, 0.5002, 0.9979], ["Ga", 0.6707, 0.8388, 0.9995], ["Ga", 0.4939, 0.9927, 0.0006], ["Ga", 0.666, 0.3263, 0.9977], ["Ga", 0.8313, 0.6649, 0.0011], ["Ga", 0.8295, 0.162, 0.0024], ["N", 0.169, 0.6694, 0.0144], ["N", 0.3308, 0.0009, 0.0125], ["N", 0.1644, 0.1695, 0.0122], ["N", 0.3329, 0.5001, 0.0124], ["N", 0.5029, 0.8332, 0.014], ["N", 0.4987, 0.3306, 0.0113], ["N", 0.6666, 0.6683, 0.0121], ["N", 0.8326, 0.9999, 0.0155], ["N", 0.6608, 0.1599, 0.0134], ["N", 0.8285, 0.4968, 0.0136], ["N", 0.9978, 0.8354, 0.0135], ["N", 0.9979, 0.3351, 0.0126], ["Ga", 0.1676, 0.6673, 0.0544], ["Ga", 0.3334, 0.0013, 0.0534], ["Ga", 0.1669, 0.1675, 0.0528], ["Ga", 0.3334, 0.4993, 0.053], ["Ga", 0.5013, 0.8338, 0.054], ["Ga", 0.4998, 0.3327, 0.0522], ["Ga", 0.6661, 0.6668, 0.0531], ["Ga", 0.8331, 0.9994, 0.0546], ["Ga", 0.6655, 0.1661, 0.0536], ["Ga", 0.8314, 0.4988, 0.0538], ["Ga", 0.9994, 0.8341, 0.0539], ["Ga", 0.0006, 0.3334, 0.0535], ["N", 0.0, 0.5, 0.0669], ["N", 0.1667, 0.8333, 0.0669], ["N", 0.0, 0.0, 0.0669], ["N", 0.1667, 0.3333, 0.0669], ["N", 0.3333, 0.6667, 0.0669], ["N", 0.3333, 0.1667, 0.0669], ["N", 0.5, 0.5, 0.0669], ["N", 0.6667, 0.8333, 0.0669], ["N", 0.5, 0.0, 0.0669], ["N", 0.6667, 0.3333, 0.0669], ["N", 0.8333, 0.6667, 0.0669], ["N", 0.8333, 0.1667, 0.0669], ["Ga", 0.0, 0.5, 0.1073], ["Ga", 0.1667, 0.8333, 0.1073], ["Ga", 0.0, 0.0, 0.1073], ["Ga", 0.1667, 0.3333, 0.1073], ["Ga", 0.3333, 0.6667, 0.1073], ["Ga", 0.3333, 0.1667, 0.1073], ["Ga", 0.5, 0.5, 0.1073], ["Ga", 0.6667, 0.8333, 0.1073], ["Ga", 0.5, 0.0, 0.1073], ["Ga", 0.6667, 0.3333, 0.1073], ["Ga", 0.8333, 0.6667, 0.1073], ["Ga", 0.8333, 0.1667, 0.1073], ["N", 0.1667, 0.6667, 0.1206], ["N", 0.3333, 1.0, 0.1206], ["N", 0.1667, 0.1667, 0.1206], ["N", 0.3333, 0.5, 0.1206], ["N", 0.5, 0.8333, 0.1206], ["N", 0.5, 0.3333, 0.1206], ["N", 0.6667, 0.6667, 0.1206], ["N", 0.8333, 1.0, 0.1206], ["N", 0.6667, 0.1667, 0.1206], ["N", 0.8333, 0.5, 0.1206], ["N", 0.0, 0.8333, 0.1206], ["N", 1.0, 0.3333, 0.1206], ["Ga", 0.1667, 0.6667, 0.161], ["Ga", 0.3333, 1.0, 0.161], ["Ga", 0.1667, 0.1667, 0.161], ["Ga", 0.3333, 0.5, 0.161], ["Ga", 0.5, 0.8333, 0.161], ["Ga", 0.5, 0.3333, 0.161], ["Ga", 0.6667, 0.6667, 0.161], ["Ga", 0.8333, 1.0, 0.161], ["Ga", 0.6667, 0.1667, 0.161], ["Ga", 0.8333, 0.5, 0.161], ["Ga", 0.0, 0.8333, 0.161], ["Ga", 1.0, 0.3333, 0.161], ["N", 0.0, 0.5, 0.1742], ["N", 0.1667, 0.8333, 0.1742], ["N", 0.0, 0.0, 0.1742], ["N", 0.1667, 0.3333, 0.1742], ["N", 0.3333, 0.6667, 0.1742], ["N", 0.3333, 0.1667, 0.1742], ["N", 0.5, 0.5, 0.1742], ["N", 0.6667, 0.8333, 0.1742], ["N", 0.5, 0.0, 0.1742], ["N", 0.6667, 0.3333, 0.1742], ["N", 0.8333, 0.6667, 0.1742], ["N", 0.8333, 0.1667, 0.1742], ["Ga", 0.0, 0.5, 0.2147], ["Ga", 0.1667, 0.8333, 0.2147], ["Ga", 0.0, 0.0, 0.2147], ["Ga", 0.1667, 0.3333, 0.2147], ["Ga", 0.3333, 0.6667, 0.2147], ["Ga", 0.3333, 0.1667, 0.2147], ["Ga", 0.5, 0.5, 0.2147], ["Ga", 0.6667, 0.8333, 0.2147], ["Ga", 0.5, 0.0, 0.2147], ["Ga", 0.6667, 0.3333, 0.2147], ["Ga", 0.8333, 0.6667, 0.2147], ["Ga", 0.8333, 0.1667, 0.2147], ["N", 0.1667, 0.6667, 0.2279], ["N", 0.3333, 1.0, 0.2279], ["N", 0.1667, 0.1667, 0.2279], ["N", 0.3333, 0.5, 0.2279], ["N", 0.5, 0.8333, 0.2279], ["N", 0.5, 0.3333, 0.2279], ["N", 0.6667, 0.6667, 0.2279], ["N", 0.8333, 1.0, 0.2279], ["N", 0.6667, 0.1667, 0.2279], ["N", 0.8333, 0.5, 0.2279], ["N", 0.0, 0.8333, 0.2279], ["N", 1.0, 0.3333, 0.2279], ["H", 0.3333, 1.0, 0.249], ["H", 0.1667, 0.1667, 0.249], ["H", 0.3333, 0.5, 0.249], ["H", 0.5, 0.8333, 0.249], ["H", 0.6667, 0.6667, 0.249], ["H", 0.6667, 0.1667, 0.249], ["H", 0.8333, 0.5, 0.249], ["H", 0.0, 0.8333, 0.249], ["H", 1.0, 0.3333, 0.249], ["Ca", 0.1675, 0.0292, 0.7105], ["Ca", 0.3316, 0.9912, 0.6435], ["B", 0.8301, 0.0142, 0.9535], ["O", 0.9864, 0.7785, 0.7893], ["O", 0.3773, 0.1759, 0.7273], ["O", 0.1354, 0.5257, 0.6992], ["O", 0.9962, 0.4947, 0.781], ["O", 0.1261, 0.7958, 0.9633], ["O", 0.0349, 0.3073, 0.9008], ["O", 0.5258, 0.3195, 0.8883], ["O", 0.752, 0.747, 0.8909], ["O", 0.6036, 0.2629, 0.708], ["O", 0.2278, 0.4817, 0.8299], ["B", 0.4956, 0.282, 0.7166], ["B", 0.8736, 0.4011, 0.7738], ["B", 0.1177, 0.9799, 0.8851], ["Ca", 0.955, 0.2541, 0.6941], ["O", 0.5044, 0.1796, 0.8075], ["O", 0.8672, 0.1744, 0.6186], ["O", 0.2865, 0.7127, 0.8419], ["Ca", 0.6498, 0.106, 0.9357], ["O", 0.9604, 0.8052, 0.7111], ["Ca", 0.6811, 0.1345, 0.8282], ["Ca", 0.7677, 0.6226, 0.8084], ["Ca", 0.3491, 0.5212, 0.9366], ["O", 0.0061, 0.5476, 0.9641], ["O", 0.384, 0.8132, 0.9209], ["O", 0.0734, 0.2638, 0.8124], ["B", 0.1146, 0.8941, 0.7834], ["O", 0.9408, 0.4195, 0.6696], ["O", 0.8316, 0.0219, 0.9235], ["O", 0.3031, 0.149, 0.9592], ["O", 0.5976, 0.8939, 0.8542], ["O", 0.4667, 0.4874, 0.6163], ["B", 0.5876, 0.7729, 0.8458], ["B", 0.0651, 0.5294, 0.676], ["Ca", 0.1729, 0.5103, 0.7466], ["Ca", 0.908, 0.8782, 0.7531], ["O", 0.4762, 0.1152, 0.9127], ["O", 0.4655, 0.6487, 0.8398], ["O", 0.7199, 0.367, 0.8239], ["B", 0.9657, 0.1718, 0.7938], ["O", 0.5719, 0.4173, 0.7957], ["O", 0.7064, 0.8806, 0.9622], ["O", 0.5147, 0.7884, 0.6568], ["O", 0.6285, 0.8176, 0.6162], ["B", 0.9042, 0.2681, 0.8895], ["O", 0.3862, 0.5381, 0.7258], ["O", 0.1357, 0.6529, 0.6592], ["O", 0.512, 0.4176, 0.7183], ["O", 0.6699, 0.2932, 0.9609], ["B", 0.0697, 0.0634, 0.6454], ["Ca", 0.6583, 0.0277, 0.649], ["O", 0.7177, 0.1346, 0.6973], ["O", 0.7871, 0.6272, 0.6782], ["O", 0.6929, 0.7083, 0.7727], ["O", 0.0384, 0.0052, 0.62], ["Ca", 0.6292, 0.631, 0.6446], ["O", 0.8306, 0.1409, 0.9644], ["O", 0.6491, 0.3075, 0.6143], ["O", 0.011, 0.1232, 0.7714], ["O", 0.9814, 0.2786, 0.7414], ["Ca", 0.3598, 0.6596, 0.687], ["O", 0.5446, 0.3432, 0.6531], ["O", 0.3679, 0.6917, 0.6169], ["O", 0.7096, 0.7619, 0.8432], ["O", 0.7529, 0.315, 0.7659], ["O", 0.8332, 0.1325, 0.7978], ["Ca", 0.1219, 0.2727, 0.8601], ["Ca", 0.2676, 0.9615, 0.9325], ["Ca", 0.3937, 0.8814, 0.8759], ["Ca", 0.121, 0.168, 0.9324], ["O", 0.1674, 0.794, 0.6194], ["O", 0.0183, 0.5419, 0.6172], ["B", 0.3295, 0.6209, 0.837], ["Ca", 0.1489, 0.6994, 0.8042], ["Ca", 0.3819, 0.0739, 0.7682], ["O", 0.7991, 0.6384, 0.619], ["O", 0.8149, 0.3009, 0.9036], ["O", 0.4212, 0.4923, 0.6798], ["O", 0.5042, 0.5018, 0.9604], ["B", 0.0025, 0.6699, 0.962], ["O", 0.3405, 0.3477, 0.9071], ["O", 0.4925, 0.0573, 0.6781], ["O", 0.0056, 0.1476, 0.6534], ["O", 0.5026, 0.9955, 0.6184], ["O", 0.1254, 0.3039, 0.6175], ["O", 0.0725, 0.9523, 0.9124], ["O", 0.339, 0.2933, 0.8587], ["B", 0.4258, 0.8154, 0.7665], ["O", 0.1578, 0.3553, 0.9597], ["O", 0.2259, 0.9571, 0.8774], ["B", 0.496, 0.7686, 0.6285], ["Ca", 0.3129, 0.0965, 0.8377], ["O", 0.8677, 0.2012, 0.8643], ["B", 0.5305, 0.2847, 0.6282], ["B", 0.5975, 0.3222, 0.8084], ["O", 0.2546, 0.4326, 0.7822], ["B", 0.4012, 0.8161, 0.9488], ["O", 0.8765, 0.668, 0.9626], ["B", 0.8747, 0.7151, 0.6945], ["B", 0.7562, 0.7036, 0.8652], ["O", 0.8049, 0.6208, 0.8564], ["B", 0.1089, 0.6623, 0.6305], ["O", 0.2839, 0.7311, 0.7674], ["B", 0.6425, 0.7938, 0.7638], ["O", 0.1445, 0.9578, 0.7581], ["Ca", 0.8004, 0.4707, 0.6445], ["O", 0.3927, 0.1944, 0.6176], ["O", 0.7202, 0.9056, 0.7479], ["O", 0.1664, 0.0654, 0.663], ["B", 0.3951, 0.3238, 0.8839], ["O", 0.5239, 0.1264, 0.8643], ["Ca", 0.8474, 0.8129, 0.9327], ["Ca", 0.7493, 0.4078, 0.8683], ["O", 0.9604, 0.0108, 0.9629], ["Ca", 0.3279, 0.3304, 0.6453], ["Ca", 0.825, 0.9767, 0.8776], ["Ca", 0.7183, 0.1059, 0.7479], ["B", 0.5994, 0.1482, 0.6942], ["B", 0.4369, 0.4792, 0.7073], ["O", 0.4941, 0.9556, 0.7621], ["O", 0.0252, 0.1063, 0.7226], ["Ca", 0.5052, 0.322, 0.9396], ["B", 0.5057, 0.1787, 0.888], ["O", 0.5032, 0.7462, 0.7713], ["O", 0.3569, 0.6941, 0.9633], ["B", 0.9973, 0.2127, 0.6283], ["O", 0.2203, 0.9374, 0.8031], ["Ca", 0.4758, 0.504, 0.7666], ["Ca", 0.9601, 0.3539, 0.9424], ["B", 0.1904, 0.3952, 0.8061], ["O", 0.0635, 0.0419, 0.8679], ["O", 0.456, 0.9468, 0.9621], ["B", 0.0111, 0.1733, 0.7446]]}, "definitions": "The barrier for holes is the channel's valence edge less the insulator's, and that for electrons is the insulator's conduction edge less the channel's. By our own rule, the glass's valence edge passes over one filled level for every 20 anions, which in oxides usually puts it 0.2 to 0.7 eV under the highest, and with nitrogen can put it further. Its conduction edge passes over up to as many empty levels that are spread over fewer than ten atoms.", "run_times": ["r²SCAN and HSE06 on the channel's crystal (4 atoms): 11 s on 16 vCPUs (Intel Xeon).", "melt, quench and vibrations of the glass with PET-MAD, 6 runs (126 atoms): 2,785 to 2,914 s each on 4 vCPUs (AMD EPYC).", "r²SCAN relaxation of the glass in the DFT code, 6 runs (126 atoms): 351 to 1,269 s each on 16 vCPUs (AMD EPYC).", "levels of the glass in the DFT code, once with HSE06 and twice with dielectric-dependent PBE0, 6 runs (126 atoms): 346 to 601 s each on 16 vCPUs (AMD EPYC, Intel Xeon).", "melt and quench of the insulator on the channel with PET-MAD, 10 runs (303 atoms): 808 to 1,700 s each on 16 vCPUs (AMD EPYC, Intel Xeon).", "r²SCAN relaxation of the stack in the DFT code, 10 runs (393 atoms): 502 to 1,156 s each on 16 vCPUs (AMD EPYC, Intel Xeon)."]}